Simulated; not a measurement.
{"formula": "Ni2SnTe3", "space_group": "P-3m1", "property": "optical response and colour of a metal", "method": {"name": "r²SCAN+rVV10", "program": "dft", "known_error": "In our tests on 21 metals, its reflectance near 633 nm missed the measured one by 4 percentage points in the median, but by 19 to 28 in copper, TiN and AuAl₂, and in an earlier test by 38 in VN."}, "notes": ["The spectrum is that of independent particles, without local fields or spin–orbit coupling. The free electrons' damping isn't calculated, but taken as 0.1 eV. The transitions between bands are smeared by 0.1 eV, and their lifetimes, which would smooth peaks and dips, are left out.", "A reflectance is a flat surface's at normal incidence, and the colour is that of its mirror reflection in daylight. They and ε are means over polarisations. The film is free-standing and has that mean ε, and the sunlight is AM1.5G. The sphere is far smaller than the wavelength, and a value for a range is a mean over photon energy.", "Local fields would change ε most for light polarised perpendicular to its layers.", "The lowest plasmon is taken as the first energy at which ε₁ rises through zero with an ε₂ under 2, or under 5 if that zero is sharp. The strongest peak of energy loss can lie far higher. Over 8 eV ε₁ often grazes zero, so the plasmon can be many eV wide, and another zero could have counted. Its energy hasn't been tested against measurement."], "values": {"unscreened_plasma_energy_of_free_electrons_eV": 3.97, "least_unscreened_plasma_energy_over_polarisations_eV": 3.33, "polarisation_of_plasmon_and_onset": "across c", "lowest_plasmon_eV": 17.55, "interband_onset_eV": null, "reflectance_percent": {"450 nm": 54, "550 nm": 60, "633 nm": 64, "650 nm": 64}, "permittivity_at_633_nm": {"ε1": -9.2, "ε2": 20}, "interband_ε2": {"0.5 eV": 87, "0.75 eV": 50, "1 eV": 41, "1.25 eV": 32, "1.5 eV": 28, "2 eV": 19, "3 eV": 12, "5 eV": 6.1}, "plasmonic_quality_−ε1/ε2_at_633_nm": 0.46, "colour_CIELAB": {"L*": 82, "a*": 1, "b*": 5, "C*": 5}, "sunlight_absorbed_by_an_opaque_piece_percent": 35, "daylight_through_a_10_nm_film_percent": 25, "width_of_hyperbolic_range_eV": 0.0, "absorption_of_a_small_sphere_in_water_um2_per_um3": {"400 to 700 nm": 17, "700 to 1350 nm": 4.4}, "mean_interband_ε2_from_800_to_2500_nm": 44}, "structure": {"cell": {"a": 7.64, "c": 5.301}, "sites": [["Ni", "1a", 0, 0, 0], ["Ni", "3e", 0.5, 0, 0], ["Sn", "2d", "1/3", "2/3", 0.2758], ["Te", "6i", 0.1714, 0.8286, 0.7588]], "relaxed_in": "r²SCAN+rVV10", "starting_structure": "a calculated one from the Alexandria database"}, "ground_state": {"method": "r²SCAN+rVV10", "program": "dft", "energy_above_hull_meV_per_atom": 45, "magnetic_order": "none"}, "notes_on_the_results": {"notes": ["The free electrons' plasma energy is 3.97 eV (4.2 across c and 3.3 along c). The plasmon is given for light polarised across c, where the crystal conducts best. With the transitions between bands, the lowest plasmon lies at 17.55 eV, where that polarisation's ε₁ rises through zero and ε₂, with the free electrons' part, is 0.42.", "For light polarised across c, the ε₂ of the transitions between bands is already over 1 at 0.3 eV, the lowest energy that is looked at, so no onset is given. A clear window, in which it stays under 1 just above the plasmon, is looked for only where the plasmon lies under 5 eV.", "At 633 nm, depending on the polarisation, it reflects 67% across c and 59% along c, a contrast of 8 points.", "The absorption of a small sphere of it in water has no strong, clear peak between 0.5 and 5 eV, but rises to 79 μm² per μm³ by 5 eV. The sphere's plasmon needs ε₁ near −3.5 and a small ε₂.", "From 3.20 eV to 3.33 eV, ε₁ is negative for one polarisation and positive for another. But to count as hyperbolic it has to be larger in size than ε₂ in both, and no such range is 0.05 eV wide. Within that stretch it comes nearest at 3.28 eV, where ε is −4.4 + 10i across c and 0.41 + 14i along c."]}, "run_times": {"this_property": ["r²SCAN+rVV10 single point with independent-particle optics (12 atoms, 243 k-points, 196 bands, k·p interpolation between the k-points): 3.2 min on 4 vCPUs (AMD EPYC)."]}}